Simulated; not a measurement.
{"title": "Te in place of Si, by its depth in H-covered Si(001)-2×1, strained by +1.5% in its plane", "sort": "surface segregation", "process": "epitaxy on Si from the vapour, or its doping, pretreatment or contamination", "equation": "Te (deep) + Si (shallow) → Te (shallow) + Si (deep)", "surface": "H-covered Si(001)-2×1, strained by +1.5% in its plane: rows of dimers, eight to a cell. Each dangling bond bears H.", "series": [{"series": "surface segregation, as the dopant changes (crystal: Si; face: (001)-2×1; cover: H; strain: strained by +1.5% in its plane)", "what_changes": "the dopant", "here": "Te"}, {"series": "surface segregation, as the strain changes (dopant: Te; crystal: Si; face: (001)-2×1; cover: H)", "what_changes": "the strain", "here": "strained by +1.5% in its plane"}, {"series": "surface segregation, as the cover changes (dopant: Te; crystal: Si; face: (001)-2×1; strain: strained by +1.5% in its plane)", "what_changes": "the cover", "here": "H"}], "method": {"slab": "The slab has 14 atomic layers, and was built, before its strain, at the bulk's r²SCAN+rVV10 lattice constants. Its lowest two layers are held, as is the underside's ending of H. The top's reconstruction and cover were chosen, and weren't tested against others. The dopant was relaxed from the lattice's sites, and from those with four neighbours in the lattice also with one bond stretched. No other form, such as an interstitial, was searched for. For this record DFT relaxed all but the 64 held atoms of the slab's 272 (Si₂₂₃H₄₈Te), in a periodic cell of 15.61 by 15.61 Å at 90° (2.44 nm²) that is 32.5 Å high.", "dft": "Plane-wave PAW DFT in our DFT code, with a cutoff of 510 eV (around which the plane waves fade out), the single k-point (0.25, 0.25), Gaussian smearing of 0.02 eV and a dipole correction. Each gas is one molecule in a box, at the same cutoff. Structures were converged on r²SCAN+rVV10's own forces, to 0.03 eV/Å unless a doubt says otherwise, by our optimiser, in which a learned potential only chooses the next point. Each energy is then a single point with a search for lower electronic states, magnetic ones included. The values in HSE06-D3(BJ), rev-vdW-DF2 and RPBE are such single points on r²SCAN+rVV10's structures, and not those methods' own minima or saddles. RPBE has no dispersion term, so can put a state that dispersion binds, as it does a large adsorbed molecule, far too high.", "search": "Each slab was relaxed by DFT from the built lattice, with no search for rebuilt forms, so a lower form may exist."}, "known_errors": ["This sort of step missed our check against measurements. Against 6 measured segregation enthalpies on Si(001) and Ge(001), r²SCAN+rVV10 was off by 0.29 eV on average (53% of their mean size), and too low in 4. On the same structures the error was 0.30 eV (53%) in HSE06-D3(BJ), 0.26 eV (47%) in rev-vdW-DF2, 0.28 eV (51%) in RPBE. Of 9 differences over 0.3 eV between those cases, r²SCAN+rVV10 had the right sign in 8, and was off by 0.39 eV (72%) on average. The references are all one laboratory's, from growth that may not have reached equilibrium, and no compound was checked.", "On our structures, mostly of non-metals, VASP's single points repeated 133 of r²SCAN+rVV10's barriers to 0.008 eV on average (1% of their mean size), and 159 reaction energies to 0.012 eV (1%). A finer k-mesh moved such values by under 0.01 eV on average (under 1%), and by 0.17 eV at most.", "Segregation energies can depend more on the k-mesh than that average, where the dopant gives a carrier. A dopant can also give its carrier to the surface's own states, and its energy then needn't have levelled off by the deep reference's layer.", "Energies are electronic ones, extrapolated to no smearing, with no zero-point, thermal or entropy terms and no spin–orbit coupling. They hold for this slab and coverage, and the slab's size wasn't varied for this case."], "doubts": ["Some of these results are doubtful; see the notes after them."], "values": [{"quantity": "segregation energy to the top atomic layer", "definition": "The neutral slab's energy with the Te atom there, less that with it in the ninth atomic layer, so it's negative where the shallower site is favoured. There is one Te atom to 244 Å² of the face, so neither state is the dilute bulk's. In a covered site the Te atom starts bonded to that site's H.", "eV": {"r²SCAN+rVV10": -0.74, "HSE06-D3(BJ)": -0.75, "rev-vdW-DF2": -0.7, "RPBE": -0.79}, "agreement": "The slab's 3 methods with dispersion agree on the sign, and span 0.05 eV, or 7% of r²SCAN+rVV10's value. RPBE, without dispersion, has the same sign as r²SCAN+rVV10."}, {"quantity": "segregation energy to the second atomic layer", "definition": "As for the value before, at this site.", "eV": {"r²SCAN+rVV10": -0.4, "HSE06-D3(BJ)": -0.35, "rev-vdW-DF2": -0.39, "RPBE": -0.46}, "agreement": "The slab's 3 methods with dispersion agree on the sign, and span 0.05 eV, or 13% of r²SCAN+rVV10's value. RPBE, without dispersion, has the same sign as r²SCAN+rVV10."}, {"quantity": "segregation energy to the third atomic layer (between the dimer rows)", "definition": "As for the value before, at this site.", "eV": {"r²SCAN+rVV10": -0.07, "HSE06-D3(BJ)": 0.0, "rev-vdW-DF2": -0.09, "RPBE": -0.15}, "agreement": "The slab's 3 methods with dispersion span 0.09 eV. RPBE, without dispersion, has the same sign as r²SCAN+rVV10."}, {"quantity": "segregation energy to the third atomic layer (under a dimer row)", "definition": "As for the value before, at this site.", "eV": {"r²SCAN+rVV10": -0.1, "HSE06-D3(BJ)": -0.18, "rev-vdW-DF2": -0.17, "RPBE": -0.22}, "agreement": "The slab's 3 methods with dispersion agree on the sign, and span 0.08 eV. RPBE, without dispersion, has the same sign as r²SCAN+rVV10."}, {"quantity": "segregation energy to the fourth atomic layer (between the dimer rows)", "definition": "As for the value before, at this site.", "eV": {"r²SCAN+rVV10": -0.07, "HSE06-D3(BJ)": 0.01, "rev-vdW-DF2": -0.09, "RPBE": -0.13}, "agreement": "The slab's 3 methods with dispersion lie on both sides of zero, and span 0.10 eV. RPBE, without dispersion, has the same sign as r²SCAN+rVV10."}, {"quantity": "segregation energy to the fourth atomic layer (under a dimer row)", "definition": "As for the value before, at this site.", "eV": {"r²SCAN+rVV10": 0.18, "HSE06-D3(BJ)": 0.07, "rev-vdW-DF2": 0.23, "RPBE": 0.27}, "agreement": "The slab's 3 methods with dispersion agree on the sign, and span 0.16 eV, or 89% of r²SCAN+rVV10's value. RPBE, without dispersion, has the same sign as r²SCAN+rVV10."}, {"quantity": "segregation energy to the sixth atomic layer", "definition": "As for the value before, at this site.", "eV": {"r²SCAN+rVV10": 0.0, "HSE06-D3(BJ)": -0.01, "rev-vdW-DF2": 0.0, "RPBE": 0.0}, "agreement": "The slab's 3 methods with dispersion span 0.01 eV."}, {"quantity": "segregation energy to the top atomic layer, with that site's H gone to the gas as ½ H₂", "definition": "The energy of the slab with a bare Te atom in its top layer and of half a H₂ molecule, less that of the wholly covered slab with the Te atom in the ninth atomic layer.", "eV": {"r²SCAN+rVV10": -1.54, "HSE06-D3(BJ)": -1.54, "rev-vdW-DF2": -1.44, "RPBE": -1.53}, "agreement": "The slab's 3 methods with dispersion agree on the sign, and span 0.10 eV, or 6% of r²SCAN+rVV10's value. RPBE, without dispersion, has the same sign as r²SCAN+rVV10."}], "notes": ["HSE06-D3(BJ)'s values are less sure, since the program warned of the state “Te in the top atomic layer”, the state “Te in the fourth atomic layer (under a dimer row)”, the state “Te in the sixth atomic layer”, the state “Te in the ninth atomic layer” and the state “Te in the top atomic layer, without that site's H” (dispersion reference change, gap may close)."], "states": {"about": "All of these are r²SCAN+rVV10's, unless a key names another method. An atom's number is its place in the cell, and a bonded neighbour is any atom within about 1.3 times the sum of the covalent radii, which at a saddle can be a mere contact. Bader's charges are left out where their basins were doubtful, and on a slab with covalent bonds between like atoms, where their signs can mislead. Löwdin's are on another scale, and are too positive by the electrons that their orbitals miss, as their mean shows. Atoms' moments are Hirshfeld's. A slab's gap and edges are those of the whole thin slab at its k-points, surface states and underside included, so they aren't the material's own. Those points omit Γ, so they can overstate even the slab's gap, and serve only to compare states. Where a molecule has no bound empty level, its LUMO is a state of its box. The dipole is the whole cell's, and is positive where its positive end is on top.", "each": [{"state": "Te in the top atomic layer", "formula": "Si₂₂₃H₄₈Te", "forms_relaxed_by_dft": 1, "bonded_neighbours_Å": {"Te11": "H271 1.84, Si27 2.62, Si12 2.63, Si23 2.92"}, "loewdin_charges_e": {"Te11": 0.42, "mean of all atoms": 0.04}, "gap_eV": {"r²SCAN+rVV10": 1.07, "HSE06-D3(BJ)": 1.44}, "band_edges_from_the_vacuum_eV": {"r²SCAN+rVV10": {"highest_filled": -4.78, "lowest_empty": -3.71}, "HSE06-D3(BJ)": {"highest_filled": -4.93, "lowest_empty": -3.5}}, "dipole_e_Å": 0.21, "positions_Å": "Te11 8.64 8.11 24.87; Si12 11.18 7.82 24.28; Si23 7.89 5.89 23.13; Si27 7.94 9.88 23.07; H271 9.39 9.63 25.57"}, {"state": "Te in the second atomic layer", "formula": "Si₂₂₃H₄₈Te", "forms_relaxed_by_dft": 2, "bonded_neighbours_Å": {"Te23": "Si39 2.67, Si11 2.72, Si7 2.72, Si38 2.80"}, "loewdin_charges_e": {"Te23": 0.28, "mean of all atoms": 0.04}, "gap_eV": {"r²SCAN+rVV10": 0.38, "HSE06-D3(BJ)": 0.58}, "band_edges_from_the_vacuum_eV": {"r²SCAN+rVV10": {"highest_filled": -4.07, "lowest_empty": -3.69}, "HSE06-D3(BJ)": {"highest_filled": -4.07, "lowest_empty": -3.49}}, "dipole_e_Å": 0.23, "positions_Å": "Si7 8.83 3.55 24.50; Si11 8.83 8.15 24.49; Te23 7.79 5.85 23.48; Si38 5.65 5.85 21.68; Si39 9.79 5.85 21.71"}, {"state": "Te in the third atomic layer (between the dimer rows)", "formula": "Si₂₂₃H₄₈Te", "forms_relaxed_by_dft": 2, "bonded_neighbours_Å": {"Te38": "Si22 2.71, Si23 2.71, Si54 2.75, Si58 2.75"}, "loewdin_charges_e": {"Te38": 0.28, "mean of all atoms": 0.04}, "gap_eV": {"r²SCAN+rVV10": 0.28, "HSE06-D3(BJ)": 0.42}, "band_edges_from_the_vacuum_eV": {"r²SCAN+rVV10": {"highest_filled": -3.92, "lowest_empty": -3.64}, "HSE06-D3(BJ)": {"highest_filled": -3.86, "lowest_empty": -3.44}}, "dipole_e_Å": 0.31, "positions_Å": "Si22 3.50 5.85 23.29; Si23 8.21 5.85 23.29; Te38 5.85 5.85 21.95; Si54 5.85 3.64 20.33; Si58 5.85 8.07 20.33"}, {"state": "Te in the third atomic layer (under a dimer row)", "formula": "Si₂₂₃H₄₈Te", "forms_relaxed_by_dft": 2, "bonded_neighbours_Å": {"Te39": "Si59 2.58, Si55 2.58, Si24 2.58"}, "loewdin_charges_e": {"Te39": 0.29, "mean of all atoms": 0.04}, "gap_eV": {"r²SCAN+rVV10": 0.68, "HSE06-D3(BJ)": 0.97}, "band_edges_from_the_vacuum_eV": {"r²SCAN+rVV10": {"highest_filled": -4.6, "lowest_empty": -3.92}, "HSE06-D3(BJ)": {"highest_filled": -4.7, "lowest_empty": -3.73}}, "dipole_e_Å": -0.07, "positions_Å": "Si24 11.63 5.85 23.17; Te39 9.56 5.85 21.62; Si55 9.78 3.74 20.15; Si59 9.78 7.96 20.15"}, {"state": "Te in the fourth atomic layer (between the dimer rows)", "formula": "Si₂₂₃H₄₈Te", "forms_relaxed_by_dft": 2, "bonded_neighbours_Å": {"Te58": "Si74 2.73, Si75 2.73, Si42 2.73, Si38 2.74"}, "loewdin_charges_e": {"Te58": 0.26, "mean of all atoms": 0.04}, "gap_eV": {"r²SCAN+rVV10": 0.19, "HSE06-D3(BJ)": 0.33}, "band_edges_from_the_vacuum_eV": {"r²SCAN+rVV10": {"highest_filled": -3.89, "lowest_empty": -3.7}, "HSE06-D3(BJ)": {"highest_filled": -3.83, "lowest_empty": -3.5}}, "dipole_e_Å": 0.31, "positions_Å": "Si38 5.85 5.57 22.12; Si42 5.85 10.03 22.12; Te58 5.85 7.80 20.54; Si74 3.70 7.80 18.86; Si75 8.00 7.80 18.86"}, {"state": "Te in the fourth atomic layer (under a dimer row)", "formula": "Si₂₂₃H₄₈Te", "forms_relaxed_by_dft": 2, "bonded_neighbours_Å": {"Te59": "Si76 2.61, Si75 2.61, Si43 2.64, Si39 2.64"}, "loewdin_charges_e": {"Te59": 0.39, "mean of all atoms": 0.04}, "gap_eV": {"r²SCAN+rVV10": 0.09, "HSE06-D3(BJ)": 0.22}, "band_edges_from_the_vacuum_eV": {"HSE06-D3(BJ)": {"highest_filled": -3.87, "lowest_empty": -3.65}}, "dipole_e_Å": 0.17, "positions_Å": "Si39 9.75 5.50 21.69; Si43 9.75 10.11 21.69; Te59 9.75 7.80 20.40; Si75 7.58 7.80 18.95; Si76 11.92 7.80 18.95"}, {"state": "Te in the sixth atomic layer", "formula": "Si₂₂₃H₄₈Te", "forms_relaxed_by_dft": 2, "bonded_neighbours_Å": {"Te87": "Si102 2.66, Si71 2.67, Si75 2.68, Si103 2.74"}, "loewdin_charges_e": {"Te87": 0.3, "mean of all atoms": 0.04}, "gap_eV": {"r²SCAN+rVV10": 0.16, "HSE06-D3(BJ)": 0.28}, "band_edges_from_the_vacuum_eV": {"r²SCAN+rVV10": {"highest_filled": -3.92, "lowest_empty": -3.76}, "HSE06-D3(BJ)": {"highest_filled": -3.84, "lowest_empty": -3.56}}, "dipole_e_Å": 0.25, "positions_Å": "Si71 7.74 3.66 19.22; Si75 7.74 8.05 19.22; Te87 7.77 5.85 17.70; Si102 5.58 5.85 16.17; Si103 10.06 5.85 16.19"}, {"state": "Te in the ninth atomic layer", "formula": "Si₂₂₃H₄₈Te", "forms_relaxed_by_dft": 2, "bonded_neighbours_Å": {"Te139": "Si151 2.68, Si122 2.68, Si155 2.68, Si123 2.72"}, "loewdin_charges_e": {"Te139": 0.3, "mean of all atoms": 0.04}, "gap_eV": {"r²SCAN+rVV10": 0.18, "HSE06-D3(BJ)": 0.3}, "band_edges_from_the_vacuum_eV": {"r²SCAN+rVV10": {"highest_filled": -3.98, "lowest_empty": -3.8}, "HSE06-D3(BJ)": {"highest_filled": -3.89, "lowest_empty": -3.6}}, "dipole_e_Å": 0.1, "positions_Å": "Si122 5.59 7.80 15.17; Si123 10.06 7.80 15.25; Te139 7.83 7.80 13.70; Si151 7.81 5.60 12.18; Si155 7.80 10.00 12.18"}, {"state": "Te in the top atomic layer, without that site's H", "formula": "Si₂₂₃H₄₇Te", "forms_relaxed_by_dft": 1, "bonded_neighbours_Å": {"Te11": "Si27 2.64, Si23 2.64, Si12 2.65"}, "loewdin_charges_e": {"Te11": 0.19, "mean of all atoms": 0.04}, "moments_muB": {"cell": 0.98}, "gap_eV": {"r²SCAN+rVV10": 0.06, "HSE06-D3(BJ)": 0.17}, "band_edges_from_the_vacuum_eV": {"HSE06-D3(BJ)": {"highest_filled": -3.59, "lowest_empty": -3.42}}, "dipole_e_Å": 0.43, "positions_Å": "Te11 8.44 7.81 24.52; Si12 11.07 7.80 24.20; Si23 7.93 5.72 22.97; Si27 7.93 9.88 22.97"}, {"state": "H₂ in the gas", "formula": "H₂", "bonded_neighbours_Å": {"H1": "H2 0.74"}, "loewdin_charges_e": {"H1": 0.04, "mean of all atoms": 0.04}, "homo_lumo_gap_eV": {"r²SCAN+rVV10": 10.91, "HSE06-D3(BJ)": 11.48}}]}, "notes_on_the_results": {"doubts": ["The slab is bonded otherwise in the state “Te in the third atomic layer (under a dimer row)” than in “Te in the ninth atomic layer” (Si23–Te39 parted), so the energy between them includes that rebuilding."]}, "run_times": ["r²SCAN+rVV10 relaxation in our DFT code, with the learned potential PET-MAD choosing the steps, 15 runs (272 atoms): 213 to 1,234 s each on 16 vCPUs (AMD EPYC, Intel Xeon).", "r²SCAN+rVV10 single point in our DFT code, with a search for lower electronic states, 14 runs (271 to 272 atoms): 379 to 1,510 s each on 16 vCPUs (AMD EPYC, AMD EPYC 9755, Intel Xeon, Intel Xeon 6975P-C).", "a run of our DFT code that needed more memory, 11 runs (271 to 272 atoms): 272 to 1,791 s each on 16 vCPUs (AMD EPYC, Intel Xeon).", "r²SCAN+rVV10 single point in our DFT code, with a search for lower electronic states, 2 runs (272 atoms): 250 to 475 s each on 32 vCPUs (AMD EPYC 9755).", "r²SCAN+rVV10 relaxation in our DFT code, with the learned potential PET-MAD choosing the steps (271 atoms): 380 s on 32 vCPUs (AMD EPYC).", "r²SCAN+rVV10 relaxation of a molecule in our DFT code, with the learned potential PET-MAD choosing the steps (2 atoms): 15 s on 8 vCPUs (AMD EPYC).", "r²SCAN+rVV10 single point of a molecule in our DFT code, with a search for lower electronic states (2 atoms): 18 s on 8 vCPUs (AMD EPYC).", "rev-vdW-DF2 single point in our DFT code, with a search for lower electronic states, 9 runs (271 to 272 atoms): 153 to 668 s each on 16 vCPUs (AMD EPYC, Intel Xeon).", "RPBE single point in our DFT code, with a search for lower electronic states, 9 runs (271 to 272 atoms): 148 to 973 s each on 16 vCPUs (AMD EPYC, Intel Xeon, Intel Xeon 6975P-C).", "HSE06-D3(BJ) single point in our DFT code, with a search for lower electronic states, 7 runs (271 to 272 atoms): 647 to 2,036 s each on 32 vCPUs (AMD EPYC, Intel Xeon).", "HSE06-D3(BJ) single point in our DFT code, with a search for lower electronic states, 2 runs (272 atoms): 43 to 48 s each on one H100.", "rev-vdW-DF2 single point of a molecule in our DFT code, with a search for lower electronic states (2 atoms): 9 s on 8 vCPUs (AMD EPYC).", "RPBE single point of a molecule in our DFT code, with a search for lower electronic states (2 atoms): 6 s on 8 vCPUs (AMD EPYC).", "HSE06-D3(BJ) single point of a molecule in our DFT code, with a search for lower electronic states (2 atoms): 9 s on 8 vCPUs (AMD EPYC).", "ωB97M-V single point of a molecule in our DFT code, with a search for lower electronic states (2 atoms): 22 s on 8 vCPUs (AMD EPYC)."]}